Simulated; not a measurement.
{"material": "amorphous Ta₂Ti₂O₉ on GaSb", "family": "amorphous insulators on silicon, germanium and other cubic channels", "design": {"channel": "GaSb", "host": "Ta", "guest": "Ti", "share": 0.5, "nitrogen": 0}, "what": "one cell of amorphous Ta₂Ti₂O₉", "formula": "Ta16Ti16O72", "method": "Quenched from the melt with the learned potential PET-MAD, which also gave the vibrations, and relaxed with its cell in r²SCAN (our DFT code). The gap with vibrations is from one snapshot, so its difference from the gap at rest is noisy. A gap is at Γ. It passes over one filled level for every 20 anions, and up to as many empty ones that are spread over fewer than ten atoms. The optical permittivity is from r²SCAN in VASP.", "check_against_measurements": {"summary": "This method failed its check, against internal photoemission from one group on 12 channels and photoemission from seven groups on silicon. Between channels, a change in the insulator's conduction edge over the channel's valence edge was 0.68 eV off (root mean square), where 0.5 was allowed and predicting no change gives 0.70. A change of insulator was 0.69 eV off for electrons, against 0.64, and 0.87 for holes, against 0.92. Without silica, both were about twice as far off as predicting no change. Against internal photoemission, the conduction edges of insulators other than silica lay 0.5 eV too low on silicon, on average, and 0.5 eV too high on germanium. Barriers for holes were 0.7 eV too high on average, and Al₂O₃'s and HfO₂'s on silicon 0.9 to 2.3 eV too high. Nine of the alloy channels weren't compared, SiGe among them. The channel's gap, which the barrier for electrons subtracts, is unchecked, as are the density, the permittivity and the bonds.", "properties": {}}, "caveats": ["By our own rule, a cell is partly crystallised if its cations' strongest Bragg peak is over half a perfect crystal's. Glassy ones have 0.15 to 0.4 of it, and some lie between.", "The hybrid's gaps of these glasses can miss those of real films by about 2 eV either way. Silica's is 9.9 eV against a measured 8.9 (Afanas'ev and Stesmans, 2000)."], "quench_ps": 14.7, "partly_crystallised": false, "density_g_cm3": 5.149, "optical_permittivity_zz": 4.08, "gap_ev": {"r2scan": 3.602, "hse06": 4.782, "dielectric_dependent_pbe0": 5.504, "dielectric_dependent_pbe0_with_vibrations": 5.195}, "cations": {"Ta": {"anions_around": 5.312, "median_bond_angstrom": 1.93}, "Ti": {"anions_around": 4.875, "median_bond_angstrom": 1.857}}, "largest_force_left_ev_angstrom": 0.04, "structure_from_learned_potential": {"lattice_angstrom": [[11.585, 0.0, 0.0], [0.0, 11.585, 0.0], [0.0, 0.0, 11.585]], "sites_fractional": [["O", 0.4455, 0.178, 0.3101], ["O", 0.9883, 0.4085, 0.0673], ["O", 0.5814, 0.56, 0.9682], ["O", 0.6987, 0.1827, 0.4087], ["O", 0.6803, 0.628, 0.2998], ["O", 0.8249, 0.2178, 0.1886], ["O", 0.4635, 0.3606, 0.0298], ["O", 0.78, 0.4449, 0.938], ["Ti", 0.4683, 0.673, 0.0441], ["O", 0.4018, 0.1793, 0.8503], ["Ti", 0.166, 0.7711, 0.6078], ["O", 0.9562, 0.9885, 0.4353], ["O", 0.0778, 0.2033, 0.228], ["Ti", 0.0697, 0.0793, 0.3397], ["Ti", 0.4581, 0.2817, 0.1727], ["O", 0.7968, 0.816, 0.2128], ["Ta", 0.9097, 0.9037, 0.5622], ["O", 0.5343, 0.3275, 0.4819], ["O", 0.2041, 0.3406, 0.6491], ["O", 0.3207, 0.4294, 0.4832], ["Ta", 0.0816, 0.275, 0.0861], ["Ta", 0.1657, 0.195, 0.5951], ["Ti", 0.8258, 0.9108, 0.8677], ["O", 0.8356, 0.5576, 0.1682], ["O", 0.882, 0.9625, 0.7152], ["O", 0.6801, 0.572, 0.7554], ["Ta", 0.0919, 0.6886, 0.3087], ["O", 0.2122, 0.0262, 0.3556], ["O", 0.7281, 0.9136, 0.5394], ["O", 0.8628, 0.2852, 0.7921], ["Ta", 0.3058, 0.1023, 0.9789], ["O", 0.2186, 0.3622, 0.1068], ["O", 0.5344, 0.1582, 0.6452], ["O", 0.8262, 0.7504, 0.7998], ["O", 0.9446, 0.6274, 0.3664], ["O", 0.2019, 0.5739, 0.0371], ["Ta", 0.7767, 0.4155, 0.7603], ["O", 0.9029, 0.7406, 0.5774], ["O", 0.231, 0.7568, 0.8872], ["Ta", 0.596, 0.6187, 0.6085], ["O", 0.5337, 0.737, 0.5059], ["O", 0.3052, 0.8077, 0.6799], ["O", 0.8023, 0.4047, 0.3589], ["Ti", 0.889, 0.5273, 0.0255], ["Ti", 0.3762, 0.0493, 0.3738], ["Ta", 0.2956, 0.488, 0.6333], ["Ta", 0.6647, 0.7012, 0.8726], ["O", 0.6798, 0.2435, 0.0039], ["O", 0.1694, 0.5489, 0.2799], ["O", 0.0377, 0.1527, 0.6903], ["Ti", 0.8849, 0.1361, 0.7363], ["O", 0.5037, 0.9367, 0.7158], ["Ti", 0.8014, 0.5604, 0.3703], ["Ti", 0.3936, 0.3105, 0.4143], ["O", 0.01, 0.7496, 0.1744], ["O", 0.2336, 0.9882, 0.0707], ["O", 0.7811, 0.1475, 0.624], ["O", 0.4759, 0.981, 0.486], ["O", 0.6248, 0.7593, 0.6942], ["O", 0.2172, 0.6092, 0.5822], ["O", 0.0084, 0.9893, 0.2137], ["O", 0.4048, 0.9482, 0.2607], ["Ti", 0.7323, 0.2846, 0.2914], ["Ta", 0.9232, 0.8836, 0.1346], ["O", 0.3475, 0.9759, 0.8636], ["O", 0.8976, 0.5112, 0.7064], ["O", 0.18, 0.1981, 0.9674], ["O", 0.3112, 0.1933, 0.4823], ["O", 0.9641, 0.1835, 0.004], ["Ta", 0.4166, 0.079, 0.7281], ["O", 0.4571, 0.5361, 0.6439], ["O", 0.5881, 0.7425, 0.1062], ["O", 0.8098, 0.0761, 0.874], ["O", 0.3764, 0.8033, 0.046], ["O", 0.7955, 0.0015, 0.0898], ["O", 0.2175, 0.7779, 0.2377], ["O", 0.9406, 0.878, 0.9696], ["Ti", 0.9272, 0.6647, 0.7162], ["O", 0.4066, 0.1503, 0.0898], ["O", 0.0783, 0.1897, 0.4614], ["Ta", 0.6076, 0.3903, 0.9656], ["O", 0.6101, 0.3644, 0.8114], ["Ti", 0.2692, 0.4969, 0.1689], ["O", 0.9905, 0.5969, 0.9142], ["O", 0.2401, 0.5157, 0.7971], ["O", 0.3713, 0.3797, 0.2623], ["O", 0.4027, 0.5785, 0.1473], ["O", 0.7739, 0.667, 0.9952], ["Ti", 0.3033, 0.878, 0.1619], ["Ta", 0.5748, 0.881, 0.5719], ["Ti", 0.3607, 0.8193, 0.8282], ["Ta", 0.8109, 0.1497, 0.0365], ["O", 0.0697, 0.8948, 0.6138], ["Ta", 0.6505, 0.233, 0.5549], ["O", 0.7156, 0.5751, 0.5143], ["O", 0.2714, 0.0803, 0.6611], ["O", 0.4883, 0.7249, 0.8717], ["O", 0.6058, 0.3256, 0.208], ["O", 0.722, 0.3665, 0.6142], ["Ta", 0.154, 0.6142, 0.8915], ["O", 0.6807, 0.8647, 0.9022], ["Ti", 0.7257, 0.6881, 0.1626], ["O", 0.1325, 0.7585, 0.4484], ["O", 0.0807, 0.694, 0.7318]]}, "structure_after_r2scan": {"lattice_angstrom": [[11.083, -0.037, -0.014], [-0.037, 12.035, 0.217], [-0.014, 0.217, 11.642]], "sites_fractional": [["O", 0.4464, 0.1814, 0.3154], ["O", 0.9582, 0.386, 0.0803], ["O", 0.5612, 0.5474, 0.9575], ["O", 0.703, 0.1929, 0.412], ["O", 0.6745, 0.6187, 0.2809], ["O", 0.8226, 0.2123, 0.1887], ["O", 0.4455, 0.3537, 0.0317], ["O", 0.7705, 0.4382, 0.9382], ["Ti", 0.4461, 0.6512, 0.0431], ["O", 0.4141, 0.1676, 0.8611], ["Ti", 0.1617, 0.7661, 0.6022], ["O", 0.954, 0.9903, 0.443], ["O", 0.089, 0.2065, 0.2338], ["Ti", 0.0656, 0.0826, 0.3446], ["Ti", 0.4587, 0.2708, 0.1701], ["O", 0.7884, 0.8072, 0.1966], ["Ta", 0.9092, 0.9077, 0.5706], ["O", 0.5324, 0.3326, 0.4787], ["O", 0.191, 0.3496, 0.6389], ["O", 0.3141, 0.4371, 0.4659], ["Ta", 0.0776, 0.2721, 0.0897], ["Ta", 0.1612, 0.2044, 0.5943], ["Ti", 0.8268, 0.9113, 0.8651], ["O", 0.8527, 0.5636, 0.168], ["O", 0.8823, 0.9713, 0.718], ["O", 0.6805, 0.5774, 0.7533], ["Ta", 0.0975, 0.6932, 0.3097], ["O", 0.2138, 0.0302, 0.3632], ["O", 0.7247, 0.9192, 0.5471], ["O", 0.8566, 0.2855, 0.7963], ["Ta", 0.3141, 0.0906, 0.989], ["O", 0.1932, 0.3877, 0.0862], ["O", 0.5354, 0.1606, 0.6461], ["O", 0.8343, 0.7551, 0.802], ["O", 0.9481, 0.6235, 0.3688], ["O", 0.2814, 0.5818, 0.0104], ["Ta", 0.7744, 0.4165, 0.7635], ["O", 0.8978, 0.7476, 0.5733], ["O", 0.2294, 0.763, 0.881], ["Ta", 0.5964, 0.6238, 0.6053], ["O", 0.5357, 0.7442, 0.5042], ["O", 0.3106, 0.7996, 0.6648], ["O", 0.8067, 0.4075, 0.3525], ["Ti", 0.8914, 0.5158, 0.0286], ["Ti", 0.3821, 0.0489, 0.3733], ["Ta", 0.2845, 0.4909, 0.6147], ["Ta", 0.6565, 0.7003, 0.8772], ["O", 0.6665, 0.2402, 0.0012], ["O", 0.1709, 0.5598, 0.2538], ["O", 0.0401, 0.1575, 0.7039], ["Ti", 0.8827, 0.1411, 0.747], ["O", 0.4977, 0.9352, 0.7217], ["Ti", 0.7995, 0.5578, 0.3627], ["Ti", 0.3869, 0.3158, 0.4097], ["O", 0.02, 0.7748, 0.1915], ["O", 0.2426, 0.9766, 0.0833], ["O", 0.7846, 0.1561, 0.6272], ["O", 0.4668, 0.9837, 0.4968], ["O", 0.619, 0.7584, 0.6968], ["O", 0.1949, 0.6058, 0.5663], ["O", 0.9991, 0.0018, 0.222], ["O", 0.4233, 0.954, 0.2681], ["Ti", 0.7379, 0.2877, 0.29], ["Ta", 0.9153, 0.8976, 0.1397], ["O", 0.3407, 0.9733, 0.8666], ["O", 0.9026, 0.5142, 0.7227], ["O", 0.1917, 0.1916, 0.9893], ["O", 0.3044, 0.2074, 0.486], ["O", 0.962, 0.1827, 0.0025], ["Ta", 0.4189, 0.0793, 0.7355], ["O", 0.4523, 0.5409, 0.6272], ["O", 0.6002, 0.7218, 0.0538], ["O", 0.804, 0.0706, 0.8811], ["O", 0.3897, 0.7922, 0.0671], ["O", 0.7841, 0.0078, 0.1024], ["O", 0.2446, 0.7729, 0.2604], ["O", 0.9392, 0.8866, 0.9792], ["Ti", 0.9172, 0.6669, 0.7087], ["O", 0.4239, 0.1368, 0.0958], ["O", 0.0641, 0.186, 0.467], ["Ta", 0.5939, 0.3885, 0.9594], ["O", 0.5981, 0.3689, 0.8057], ["Ti", 0.2794, 0.4924, 0.1643], ["O", 0.0267, 0.5763, 0.9495], ["O", 0.2469, 0.5198, 0.781], ["O", 0.3547, 0.3648, 0.2498], ["O", 0.4265, 0.5704, 0.1722], ["O", 0.7831, 0.6454, 0.9812], ["Ti", 0.3229, 0.8723, 0.1749], ["Ta", 0.5676, 0.8787, 0.5781], ["Ti", 0.3619, 0.8264, 0.8139], ["Ta", 0.8012, 0.15, 0.0379], ["O", 0.0736, 0.8896, 0.6246], ["Ta", 0.6528, 0.2418, 0.5559], ["O", 0.7164, 0.579, 0.5075], ["O", 0.2696, 0.0937, 0.6674], ["O", 0.4739, 0.7233, 0.8653], ["O", 0.6068, 0.3293, 0.2035], ["O", 0.7252, 0.3707, 0.6153], ["Ta", 0.1752, 0.6138, 0.8831], ["O", 0.6791, 0.8597, 0.8985], ["Ti", 0.7293, 0.678, 0.1453], ["O", 0.1234, 0.7703, 0.4465], ["O", 0.0774, 0.6859, 0.7357]]}, "run_times": ["r²SCAN and HSE06 on the channel's crystal in our DFT code (8 atoms): 64 s on 16 vCPUs (AMD EPYC).", "melt, quench and vibrations of the glass with PET-MAD, 6 runs (104 atoms): 1,567 to 2,513 s each on 4 vCPUs (AMD EPYC).", "r²SCAN relaxation of the glass in our DFT code, 6 runs (104 atoms): 155 to 322 s each on 16 vCPUs (AMD EPYC, Intel Xeon).", "levels of the glass in our DFT code, once with HSE06 and twice with dielectric-dependent PBE0, 6 runs (104 atoms): 269 to 443 s each on 16 vCPUs (AMD EPYC, Intel Xeon).", "melt and quench of the insulator on the channel with PET-MAD, 10 runs (256 atoms): 718 to 1,366 s each on 16 vCPUs (AMD EPYC, Intel Xeon).", "r²SCAN relaxation of the stack in our DFT code, 10 runs (256 atoms): 258 to 1,908 s each on 16 vCPUs (AMD EPYC, Intel Xeon)."]}